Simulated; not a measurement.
{"formula": "HoCrTeO6", "space_group": "P-31c", "property": "relaxed structure and formation energy", "method": {"name": "r²SCAN+U (U = 1 eV on Cr)", "program": "our DFT code", "known_error": "On oxides and halides with a U in our tests, it missed measured formation enthalpies by 0.03 eV per atom and volumes by 1% on average. Its competing phases and elements may have used any of our builds. Put on one zero, their energies agreed within 0.13 meV per atom in nine of ten, but about one magnetic run in fifty ended in another state."}, "notes": ["A learned potential took the relaxation's first steps, and DFT finished it. No distortion of lower symmetry was looked for, except any that an order of spins or orbitals brings, so the crystal may be unstable against one.", "The values with spin–orbit coupling rest on a further run, with no atom moved and the spins started along c. All the others leave it out. In our tests on six compounds, our DFT code and VASP differed by 0.01 eV per atom on average in the coupling's effect on the formation energy.", "The hull is built from a list of measured and predicted phases of these elements, in the same method. Most of those were relaxed by a learned potential and then loosely by DFT, which in a few left the potential's cell as it was.", "The energies of the metals with a U, and of O₂, F₂ and Cl₂, each have a shift that is fitted to measured formation enthalpies.", "The relaxed crystal is itself among the listed phases, one from the Materials Project.", "Ho is calculated as trivalent, with its 4f electrons held in the core, so their moment and levels are left out. Its PAW file is pslibrary's, regenerated with an added f projector that was set by agreement with VASP.", "Holding 4f in the core leaves false steps in formation energy from one lanthanide to the next. In our tests against measurement, and relative to La₂O₃, the sesquioxides in plain r²SCAN are bound too weakly by 0.4 eV for each Pr, 0.25 for Nd and 0.1 for Sm, and too strongly by up to 0.1 for Tb to Er and 0.2 for Tm. Gd's and Lu's, with 4f in the valence, are 0.15 and 0.2 too weak on that scale. The steps are smaller in alloys. The energy above the hull mostly cancels these steps. A frozen 4f shell overstates the lanthanides' contraction. In our r²SCAN tests against measured cells, insulators' volumes were typically 2% too large with Pr or Nd and 1 to 2% too small with Dy to Tm, against 0.5% too large with Y, La or Lu.", "Its gap is called direct or indirect in the zone of the magnetic cell, which is twice as large as the crystal's primitive cell and folds its bands.", "In our tests on oxides, the gap in r²SCAN with a U missed measured ones by 0.5 eV on average, and was about as often too wide as too narrow.", "Its values with spin–orbit coupling are our DFT code's without it, plus the changes that VASP finds in r²SCAN+U, since our DFT code can't add it with our PAW files that hold 4f electrons in the core.", "r²SCAN+U can choose the wrong magnetic order, or give one to a crystal that really has none."], "caution": "Some of these results are doubtful; see the notes after them.", "structure": {"cell": {"a": 5.113, "c": 9.656}, "sites": [["Ho", "2b", 0, 0, 0], ["Cr", "2c", "1/3", "2/3", 0.25], ["Te", "2d", "2/3", "1/3", 0.25], ["O", "12i", 0.009, 0.3642, 0.6395]], "relaxed_in": "r²SCAN+U (U = 1 eV on Cr)", "before_relaxation": {"source": "a calculated one from the Materials Project", "space_group": "P-31c", "cell": {"a": 5.196, "c": 9.731}, "sites": [["Ho", "2b", 0, 0, 0], ["Cr", "2c", "1/3", "2/3", 0.25], ["Te", "2d", "2/3", "1/3", 0.25], ["O", "12i", 0.01, 0.3634, 0.6388]]}}, "values": {"formation_energy_eV_per_atom": -2.425, "energy_above_hull_meV_per_atom": 0, "band_gap_eV": 3.19, "gap_is_direct": false, "least_direct_gap_eV": 3.36, "density_g_per_cm3": 6.69, "volume_Å3_per_atom": 12.14, "magnetic_order_without_4f_moments": "antiferromagnetic", "kind_of_order_is_decided_in_this_method": true, "net_moment_without_4f_moments_μB_per_formula_unit": 0.0, "formation_energy_with_spin_orbit_eV_per_atom": -2.415, "band_gap_with_spin_orbit_eV": 3.19, "dimensions_of_bonding": 3, "is_polar": false, "nearest_neighbours_Å": {"Te–O": 1.93, "Cr–O": 1.99, "Ho–O": 2.28}, "neighbours": {"Ho": "6 O at 2.28 Å [HoO₆ octahedron]", "Cr": "6 O at 1.99 Å [CrO₆ octahedron, angles 81 to 94°]", "Te": "6 O at 1.93 Å [TeO₆ octahedron, angles 84 to 92°]", "O": "1 Te at 1.93 Å, 1 Cr at 1.99 Å (Te–O–Cr 98°) and 1 Ho at 2.28 Å"}, "shortest_distances_of_other_pairs_Å": {"Ho–Cr": 3.81}, "lowest_mixture_of_other_formulas": [{"formula": "Cr2TeO6", "space_group": "P4_2/mnm", "share_of_atoms": 0.5, "formation_energy_eV_per_atom": -1.906}, {"formula": "Ho2TeO6", "space_group": "P2_12_12_1", "share_of_atoms": 0.5, "formation_energy_eV_per_atom": -2.924, "structure_is_from": "the Materials Project"}], "energy_above_that_mixture_meV_per_atom": -10}, "notes_on_the_results": {"notes": ["Through its 6 O, Ho shares corners with 6 Cr and 6 Te. Through its 6 O, Cr shares edges with 3 Te, and corners with 6 Ho. Through its 6 O, Te shares edges with 3 Cr, and corners with 6 Ho.", "The formation energy is relative to hcp Ho (taken without spin, though weak 5d moments would lower that metal by about 20 meV per atom in r²SCAN with 4f frozen), Cr's fitted energy, trigonal Te and O₂'s fitted energy.", "Learned potentials relaxed some other structures of this formula and put them higher, and DFT didn't calculate them, so one may still be lower.", "Occupations of the d shells' natural orbitals, out of 1 for each spin, with U = 1 eV on Cr: Cr, majority 0.98 × 3, 0.30 × 2 and minority 0.24 × 2, 0.09 × 2, 0.08.", "In VASP's r²SCAN+U, the gap with spin–orbit coupling is 3.12 eV, against 3.12 eV without it."]}, "run_times": {"relaxation_and_ground_state": ["The learned potential PET-OMat, first guess at the structure, which DFT may not use (18 atoms): 7 s on 4 vCPUs (AMD EPYC).", "Our DFT code, r²SCAN+U single point, 6 runs (18 atoms): from 9 s (48 k-points, spin-polarised, light settings) to 18 s (96 k-points, spin-polarised, light settings) on 4 vCPUs (AMD EPYC), summing to 80 s.", "Our DFT code, r²SCAN+U single point, 6 runs (spin-polarised): from 11 s (36 atoms, 24 k-points, light settings) to 50 s (36 atoms, 128 k-points) on 16 vCPUs (AMD EPYC), summing to 2.0 min.", "Our DFT code, r²SCAN+U relaxation (18 atoms, 48 k-points, spin-polarised, 5 steps): 9 s on 16 vCPUs (AMD EPYC).", "Our DFT code, r²SCAN+U single point with band energies, 3 runs (36 atoms, 128 k-points, spin-polarised): from 45 s (bands at 15 k-points) to 2.1 min (bands at 46 k-points) on 16 vCPUs (AMD EPYC), summing to 3.6 min."]}}